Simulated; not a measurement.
{"formula": "Sr2NiPdGa4", "space_group": "Amm2", "property": "Bader charges", "method": {"name": "r²SCAN, with Bader's analysis of the density", "program": "our DFT code", "known_error": "In our tests on over 100 crystals, our DFT code's and VASP's mean charges of an element differed by 0.01 e in the median, and by about 0.3 e at most, in perchlorates, where our DFT code's match a calculation with all the electrons."}, "notes": ["Sites are numbered by element in the order of the structure's list, and are given only where an element's atoms differ by 0.05 e or more.", "A Bader charge is not an oxidation state: in a salt it's usually smaller, and in an alloy it also counts how the atoms share the space.", "Our own script averages the atoms' charges, and gives any maximum of the density on a bond between two like atoms of a non-metal or metalloid to those atoms.", "Electrons between the atoms, as in an electride, count as an atom's unless the density has a maximum there."], "structure": {"cell": {"a": 7.306, "b": 4.1, "c": 11.193}, "sites": [["Sr", "2a", 0, 0, 0], ["Sr", "2b", 0.5, 0, 0.0966], ["Ni", "2a", 0, 0, 0.2687], ["Pd", "2b", 0.5, 0, 0.8249], ["Ga", "4c", 0.179, 0, 0.722], ["Ga", "4c", 0.2939, 0, 0.3686]], "relaxed_in": "r²SCAN", "starting_structure": "a calculated one from the Open Quantum Materials Database"}, "values": {"mean_charges_e": {"Sr": 1.35, "Ni": -0.72, "Pd": -1.06, "Ga": -0.23}, "charges_of_unlike_sites_e": {"Ga1": -0.27, "Ga2": -0.18}, "mean_basin_volumes_Å3": {"Sr": 19.9, "Ni": 17.1, "Pd": 22.9, "Ga": 22.0}}, "ground_state": {"method": "r²SCAN", "program": "our DFT code", "energy_above_hull_meV_per_atom": 35, "magnetic_order": "none"}, "run_times": {"this_property": ["Our DFT code, r²SCAN single point with Bader charges (8 atoms, 540 k-points): 52 s on 4 vCPUs (AMD EPYC)."]}}